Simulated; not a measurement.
{"formula": "La7In", "space_group": "Fm-3m", "property": "optical response and colour of a metal", "method": {"name": "r²SCAN", "program": "dft", "known_error": "In our tests on 21 metals, its reflectance near 633 nm missed the measured one by 4 percentage points in the median, but by 19 to 28 in copper, TiN and AuAl₂, and in an earlier test by 38 in VN."}, "notes": ["The spectrum is that of independent particles, without local fields or spin–orbit coupling. The free electrons' damping isn't calculated, but taken as 0.1 eV. The transitions between bands are smeared by 0.1 eV, and their lifetimes, which would smooth peaks and dips, are left out.", "A reflectance is a flat surface's at normal incidence, and the colour is that of its mirror reflection in daylight. They and ε are means over polarisations. The film is free-standing and has that mean ε, and the sunlight is AM1.5G. The sphere is far smaller than the wavelength, and a value for a range is a mean over photon energy. The dip is the lowest clear local minimum from 390 to 750 nm, and its place is only rough.", "r²SCAN misplaces the f levels of La, so the transitions from or to them are unreliable.", "The lowest plasmon is taken as the first energy at which ε₁ rises through zero with an ε₂ under 2, or under 5 if that zero is sharp. The strongest peak of energy loss can lie far higher. Over 8 eV ε₁ often grazes zero, so the plasmon can be many eV wide, and another zero could have counted. Its energy hasn't been tested against measurement."], "structure": {"cell": {"a": 10.298}, "sites": [["La", "4a", 0, 0, 0], ["La", "24d", 0, 0.25, 0.25], ["In", "4b", 0.5, 0.5, 0.5]], "relaxed_in": "r²SCAN", "starting_structure": "a calculated one from the Alexandria database"}, "values": {"unscreened_plasma_energy_of_free_electrons_eV": 3.05, "lowest_plasmon_eV": 9.64, "interband_onset_eV": null, "reflectance_percent": {"450 nm": 70, "550 nm": 76, "633 nm": 73, "650 nm": 72}, "permittivity_at_633_nm": {"ε1": -19, "ε2": 25}, "dip_in_reflectance": {"wavelength_nm": 700, "reflectance_percent": 69}, "interband_ε2": {"0.5 eV": 156, "0.75 eV": 100, "1 eV": 78, "1.25 eV": 38, "1.5 eV": 28, "2 eV": 23, "3 eV": 8.9, "5 eV": 5.6}, "plasmonic_quality_−ε1/ε2_at_633_nm": 0.76, "colour_CIELAB": {"L*": 89, "a*": -3, "b*": 4, "C*": 5}, "sunlight_absorbed_by_an_opaque_piece_percent": 25, "daylight_through_a_10_nm_film_percent": 20, "absorption_of_a_small_sphere_in_water_um2_per_um3": {"400 to 700 nm": 14, "700 to 1350 nm": 3.0}, "mean_interband_ε2_from_800_to_2500_nm": 72}, "ground_state": {"method": "r²SCAN", "program": "dft", "energy_above_hull_meV_per_atom": 47, "magnetic_order": "none"}, "notes_on_the_results": {"notes": ["With the transitions between bands, the lowest plasmon lies at 9.64 eV, where the mean ε₁ rises through zero and ε₂, with the free electrons' part, is 0.62.", "The mean ε₂ of the transitions between bands is already over 1 at 0.3 eV, the lowest energy that is looked at, so no onset is given. A clear window, in which it stays under 1 just above the plasmon, is looked for only where the plasmon lies under 5 eV.", "The absorption of a small sphere of it in water has no strong, clear peak between 0.5 and 5 eV, but rises to 95 μm² per μm³ by 5 eV. The sphere's plasmon needs ε₁ near −3.5 and a small ε₂."]}, "run_times": {"this_property": ["r²SCAN single point with independent-particle optics (8 atoms, 6×6×6 k-mesh, 203 bands, k·p interpolation between the k-points): 52 s on 4 vCPUs (AMD EPYC)."]}}